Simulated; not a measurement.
{"material": "WSi₂ on GaN(10-10)", "family": "contacts to nitride semiconductors", "design": {"semiconductor": "GaN", "face": "(10-10)", "contact": "WSi2"}, "name": "WSi₂ on GaN(10-10)", "semiconductor": "GaN", "semiconductor_face": "(10-10)", "contact": "WSi2", "contact_structure": "MoSi₂ type", "contact_space_group": "I4/mmm", "spin": "none, so any magnetic order is left out", "terminating_element": null, "segregated_element": null, "method": "Periodic cells of alternating semiconductor and contact, each with two interfaces and its own orientation of the contact, which takes the strain. The learned potential PET-MAD chose each cell's endings and arrangement. Our DFT code then relaxed all but the semiconductor's middle in r²SCAN (PAW, 480 eV). A barrier joins r²SCAN's Fermi level to the bulk's HSE06 band edges through the electrostatic potential in that middle, with spin–orbit coupling in the valence edge. It and the interface energy are means of the cell's two interfaces. The interface energy is against the bulk semiconductor and the strained contact, whose strain energy is the learned potential's, at the chemical potentials given, and against the pure element for any added atoms. A relaxation has settled once its forces are under 0.12 eV/Å and the next step promises under 0.03 eV, or once they are under 0.35 eV/Å and two steps have gained under 0.03 eV.", "check_against_measurements": {"summary": "This method failed its comparison with measurements on such contacts. Against published electron barriers of 13 contacts on GaN and AlN, it was 1.16 eV off (root mean square), though studies of n-type and p-type layers differ by more than that among themselves. Within one study, the difference between two contacts was 1.00 eV off, which is worse than the 0.42 eV of predicting none. AlGaN₂, BN, most compounds and interface energies are unchecked. That comparison came before the search was made to favour stoichiometric faces, and a rerun of most of its cases was still worse than predicting none. The calculated gaps of GaN and AlN are 3.15 and 5.61 eV, against a measured 3.43 (Liu et al., MRS Proceedings) and 6.02 (Physical Review B 82, 075208, 2010). So these values are this method's, and aren't known to be a real contact's.", "properties": {}}, "notes": ["every interface is clean and at 0 K; the search lets the outer 3 to 4 Å of each crystal mix, which for a reactive metal can take up most or all of the contact, as that may be only 11 Å thick", "the search is short and can miss the lowest arrangement, and the barriers have no image lowering or band bending", "the k-mesh is shifted to leave out the zone's centre, so states at a band's very edge aren't sampled; a negative barrier means that the Fermi level lies in the band, and its size is rough", "VASP supplied the band edges' small steps from the k-mesh to the true extrema, and the spin–orbit shift"], "caution": "Some of these results are doubtful; see the notes after them.", "electron_barrier_eV": 0.64, "hole_barrier_eV": 2.52, "hse06_band_gap_eV": 3.15, "interface_energy_J_per_m2": 1.94, "values_are": "means over the cells", "cells_without_a_result": 0, "barrier_standard_error_eV": 0.22, "barrier_standard_error_is": "from the difference between a cell's two interfaces", "chemical_potentials_against_the_elements_eV": {"Ga": -0.65, "N": -0.65, "W": -0.47, "Si": -0.23}, "cells": [{"contact_face": "(101)", "contact_strains_percent": [2.4, -4.6], "area_angstrom2": 66.2, "formula": "Ga62N65Si43W20", "electron_barrier_eV": 0.7, "hole_barrier_eV": 2.46, "interface_energy_J_per_m2": 1.87, "rough_electron_barriers_at_the_semiconductors_upper_and_lower_faces_from_the_field_in_its_middle_eV": [1.04, 0.35], "k_mesh": [4, 4, 1], "largest_force_eV_per_angstrom": 0.241, "relaxation_settled": true, "thickest_mixed_layer_angstrom": 1.6, "contact_atoms": 63, "contact_atoms_over_3.6_angstrom_from_the_semiconductors": 38, "structure_from_the_learned_potential": {"lattice_angstrom": [[6.377, 0.0, 0.0], [0.0, 10.388, 0.0], [-0.366, -1.686, 35.038]], "species": ["Si", "Si", "Si", "Si", "Si", "Si", "Si", "Si", "Si", "Si", "W", "W", "W", "W", "W", "Si", "Si", "Si", "Si", "N", "Si", "Ga", "Ga", "Ga", "N", "N", "N", "Si", "N", "N", "N", "N", "Ga", "Ga", "N", "Ga", "Ga", "Ga", "N", "Ga", "Ga", "N", "N", "Ga", "N", "N", "N", "N", "N", "Ga", "Ga", "Ga", "Ga", "Ga", "N", "Ga", "N", "Ga", "N", "Ga", "N", "Ga", "N", "Ga", "N", "Ga", "N", "Ga", "N", "Ga", "N", "Ga", "N", "Ga", "N", "Ga", "N", "Ga", "N", "Ga", "N", "Ga", "N", "Ga", "N", "Ga", "N", "Ga", "N", "Ga", "N", "Ga", "N", "Ga", "N", "Ga", "N", "Ga", "N", "Ga", "N", "Ga", "N", "Ga", "N", "Ga", "N", "Ga", "N", "Ga", "N", "Ga", "N", "Ga", "N", "Ga", "N", "Ga", "Ga", "Ga", "Ga", "N", "N", "N", "N", "N", "Ga", "N", "N", "Ga", "N", "Ga", "Ga", "Ga", "Ga", "N", "Ga", "N", "N", "Ga", "N", "N", "Si", "N", "N", "N", "Ga", "Ga", "Ga", "Si", "Si", "Si", "Si", "Si", "Si", "W", "W", "W", "W", "W", "Si", "Si", "Si", "Si", "Si", "Si", "Si", "Si", "Si", "Si", "W", "W", "W", "W", "W", "Si", "Si", "Si", "Si", "Si", "Si", "Si", "Si", "Si", "Si", "W", "W", "W", "W", "W"], "cartesian_positions_angstrom": [[1.018, 8.703, -15.036], [3.565, 6.557, -15.024], [4.791, 0.383, -14.999], [6.068, 4.535, -14.999], [2.246, 2.474, -14.98], [5.075, 8.423, -14.196], [6.297, 2.169, -14.017], [1.145, 6.377, -14.035], [2.358, 0.146, -14.013], [3.729, 4.18, -13.932], [2.743, 8.119, -13.247], [1.298, 4.02, -13.126], [0.014, 10.187, -13.003], [3.984, 1.728, -12.996], [5.16, 6.027, -12.999], [2.769, 5.856, -12.253], [5.376, 3.608, -11.967], [4.83, 8.257, -11.766], [0.883, 8.099, -11.73], [4.878, 0.543, -11.674], [1.787, 2.119, -11.633], [1.468, 0.052, -10.291], [4.814, 5.393, -10.239], [1.601, 5.063, -10.212], [4.944, 3.369, -10.186], [1.433, 8.461, -10.058], [1.677, 3.05, -10.042], [4.759, 10.44, -10.019], [4.72, 8.633, -9.999], [3.282, 0.595, -9.257], [3.184, 5.842, -9.235], [0.046, 5.842, -9.221], [3.355, 2.595, -9.235], [3.07, 7.794, -9.208], [6.22, 0.591, -9.181], [0.017, 2.575, -9.16], [6.312, 7.781, -9.062], [3.204, 5.193, -7.376], [3.243, 3.229, -7.401], [0.009, 5.181, -7.363], [3.187, 10.373, -7.354], [3.154, 8.42, -7.371], [0.018, 3.225, -7.354], [6.354, 10.376, -7.306], [6.344, 8.43, -7.282], [1.595, 0.642, -6.473], [4.789, 5.827, -6.454], [1.604, 5.819, -6.454], [4.763, 0.64, -6.427], [1.631, 2.602, -6.456], [4.8, 2.597, -6.416], [4.741, 7.777, -6.407], [1.584, 7.774, -6.406], [4.778, -0.001, -4.578], [4.773, 8.433, -4.596], [4.784, 5.196, -4.592], [4.785, 3.241, -4.601], [1.596, 0.007, -4.595], [1.594, 8.438, -4.599], [1.597, 5.189, -4.594], [1.601, 3.232, -4.621], [3.188, 7.792, -3.682], [3.188, 5.836, -3.682], [3.188, 2.599, -3.682], [3.188, 0.642, -3.682], [6.377, 7.792, -3.682], [6.377, 5.836, -3.682], [6.377, 2.599, -3.682], [6.377, 0.642, -3.682], [6.377, 0.002, -1.841], [6.377, 8.433, -1.841], [6.377, 5.196, -1.841], [6.377, 3.239, -1.841], [3.188, 0.002, -1.841], [3.188, 8.433, -1.841], [3.188, 5.196, -1.841], [3.188, 3.239, -1.841], [4.783, 7.792, -0.92], [4.783, 5.836, -0.92], [4.783, 2.599, -0.92], [4.783, 0.642, -0.92], [1.594, 7.792, -0.92], [1.594, 5.836, -0.92], [1.594, 2.599, -0.92], [1.594, 0.642, -0.92], [1.594, 0.002, 0.92], [1.594, 8.433, 0.92], [1.594, 5.196, 0.92], [1.594, 3.239, 0.92], [4.783, 0.002, 0.92], [4.783, 8.433, 0.92], [4.783, 5.196, 0.92], [4.783, 3.239, 0.92], [6.377, 7.792, 1.841], [6.377, 5.836, 1.841], [6.377, 2.599, 1.841], [6.377, 0.642, 1.841], [3.188, 7.792, 1.841], [3.188, 5.836, 1.841], [3.188, 2.599, 1.841], [3.188, 0.642, 1.841], [3.188, 0.002, 3.682], [3.188, 8.433, 3.682], [3.188, 5.196, 3.682], [3.188, 3.239, 3.682], [6.377, 0.002, 3.682], [6.377, 8.433, 3.682], [6.377, 5.196, 3.682], [6.377, 3.239, 3.682], [1.592, 7.799, 4.604], [1.599, 5.841, 4.598], [1.599, 2.594, 4.585], [1.591, 0.638, 4.615], [4.78, 7.801, 4.596], [4.781, 5.844, 4.579], [4.784, 2.593, 4.584], [4.782, 0.64, 4.611], [4.788, 5.203, 6.384], [1.618, 5.203, 6.416], [4.772, 10.383, 6.443], [1.582, 10.381, 6.451], [1.621, 3.241, 6.434], [4.803, 3.244, 6.443], [4.753, 8.433, 6.454], [1.57, 8.427, 6.47], [6.372, 5.859, 7.282], [0.022, 2.559, 7.301], [3.226, 5.837, 7.346], [3.183, 0.634, 7.366], [3.218, 2.578, 7.332], [6.358, 0.619, 7.393], [6.336, 7.823, 7.382], [3.168, 7.806, 7.389], [0.005, 5.17, 9.041], [3.284, 5.175, 9.152], [0.159, 3.206, 9.151], [3.14, 10.423, 9.222], [3.185, 3.21, 9.231], [3.11, 8.463, 9.252], [6.342, 10.445, 9.285], [6.259, 8.465, 9.27], [1.614, 5.851, 9.844], [1.654, 2.582, 9.929], [1.588, 0.848, 10.052], [4.882, 5.781, 10.144], [4.705, 0.735, 10.149], [1.491, 7.841, 10.151], [4.928, 2.71, 10.31], [4.668, 7.882, 10.356], [1.471, 5.416, 11.494], [5.235, 5.198, 11.847], [4.375, 0.766, 11.918], [1.609, 3.108, 12.152], [0.368, 9.232, 12.213], [2.997, 7.212, 12.352], [1.872, 0.704, 12.928], [5.626, 2.833, 13.037], [0.594, 6.954, 13.156], [4.468, 8.978, 13.128], [3.106, 4.906, 13.234], [3.315, 2.488, 13.943], [5.879, 0.47, 13.96], [2.059, 8.771, 14.054], [4.647, 6.629, 14.1], [0.723, 4.562, 14.121], [4.779, 4.262, 15.038], [0.963, 2.185, 14.96], [6.051, 8.479, 15.066], [2.224, 6.391, 15.078], [3.509, 0.156, 14.949], [1.153, 10.248, 16.034], [3.695, 8.177, 16.069], [2.414, 3.983, 16.048], [4.967, 1.919, 16.03], [6.243, 6.084, 16.078], [2.609, 1.635, 17.022], [5.154, 9.966, 17.031], [3.881, 5.791, 17.035], [0.062, 3.696, 17.025], [1.339, 7.882, 17.044], [4.062, 3.402, 18.017], [0.233, 1.345, 18.017], [5.342, 7.589, 18.016], [1.526, 5.486, 18.018], [2.785, 9.663, 18.025], [0.418, 9.369, 19.021], [2.987, 7.291, 18.969], [1.698, 3.128, 18.988], [4.243, 1.051, 19.03], [5.538, 5.198, 19.005]]}, "structure_relaxed_in_r2scan": {"lattice_angstrom": [[6.377, 0.0, 0.0], [0.0, 10.388, 0.0], [-0.332, -1.616, 35.121]], "species": ["Si", "Si", "Si", "Si", "Si", "Si", "Si", "Si", "Si", "Si", "W", "W", "W", "W", "W", "Si", "Si", "Si", "Si", "N", "Si", "Ga", "Ga", "Ga", "N", "N", "N", "Si", "N", "N", "N", "N", "Ga", "Ga", "N", "Ga", "Ga", "Ga", "N", "Ga", "Ga", "N", "N", "Ga", "N", "N", "N", "N", "N", "Ga", "Ga", "Ga", "Ga", "Ga", "N", "Ga", "N", "Ga", "N", "Ga", "N", "Ga", "N", "Ga", "N", "Ga", "N", "Ga", "N", "Ga", "N", "Ga", "N", "Ga", "N", "Ga", "N", "Ga", "N", "Ga", "N", "Ga", "N", "Ga", "N", "Ga", "N", "Ga", "N", "Ga", "N", "Ga", "N", "Ga", "N", "Ga", "N", "Ga", "N", "Ga", "N", "Ga", "N", "Ga", "N", "Ga", "N", "Ga", "N", "Ga", "N", "Ga", "N", "Ga", "N", "Ga", "N", "Ga", "Ga", "Ga", "Ga", "N", "N", "N", "N", "N", "Ga", "N", "N", "Ga", "N", "Ga", "Ga", "Ga", "Ga", "N", "Ga", "N", "N", "Ga", "N", "N", "Si", "N", "N", "N", "Ga", "Ga", "Ga", "Si", "Si", "Si", "Si", "Si", "Si", "W", "W", "W", "W", "W", "Si", "Si", "Si", "Si", "Si", "Si", "Si", "Si", "Si", "Si", "W", "W", "W", "W", "W", "Si", "Si", "Si", "Si", "Si", "Si", "Si", "Si", "Si", "Si", "W", "W", "W", "W", "W"], "cartesian_positions_angstrom": [[1.008, 8.651, -15.046], [3.578, 6.52, -15.028], [4.8, 0.336, -15.004], [6.063, 4.506, -14.992], [2.239, 2.434, -14.988], [5.065, 8.405, -14.19], [6.295, 2.117, -14.036], [1.13, 6.343, -14.037], [2.378, 0.094, -14.066], [3.726, 4.161, -13.943], [2.76, 8.083, -13.265], [1.303, 3.982, -13.131], [0.029, 10.157, -13.012], [4.002, 1.674, -12.989], [5.178, 5.988, -12.96], [2.765, 5.836, -12.303], [5.353, 3.601, -11.987], [4.784, 8.296, -11.785], [0.91, 8.083, -11.734], [4.883, 0.566, -11.647], [1.813, 2.115, -11.641], [1.451, 0.058, -10.304], [4.827, 5.419, -10.265], [1.618, 5.101, -10.23], [4.934, 3.386, -10.188], [1.42, 8.487, -10.028], [1.678, 3.072, -10.035], [4.758, 10.451, -10.0], [4.722, 8.651, -9.979], [3.285, 0.622, -9.233], [3.198, 5.876, -9.224], [0.053, 5.861, -9.209], [3.354, 2.618, -9.24], [3.067, 7.819, -9.218], [6.213, 0.617, -9.161], [0.017, 2.6, -9.177], [6.304, 7.799, -9.06], [3.209, 5.209, -7.392], [3.245, 3.244, -7.394], [0.01, 5.194, -7.376], [3.187, 10.386, -7.359], [3.152, 8.435, -7.363], [0.017, 3.238, -7.354], [6.353, 10.388, -7.311], [6.343, 8.441, -7.268], [1.595, 0.652, -6.465], [4.791, 5.836, -6.447], [1.608, 5.826, -6.447], [4.764, 0.649, -6.416], [1.631, 2.612, -6.467], [4.802, 2.606, -6.423], [4.739, 7.785, -6.412], [1.584, 7.78, -6.413], [4.778, 0.001, -4.583], [4.773, 8.435, -4.589], [4.783, 5.198, -4.599], [4.785, 3.244, -4.596], [1.596, 0.009, -4.602], [1.594, 8.44, -4.593], [1.597, 5.191, -4.602], [1.602, 3.233, -4.618], [3.188, 7.792, -3.682], [3.188, 5.836, -3.682], [3.188, 2.599, -3.682], [3.188, 0.642, -3.682], [6.377, 7.792, -3.682], [6.377, 5.836, -3.682], [6.377, 2.599, -3.682], [6.377, 0.642, -3.682], [6.377, 0.002, -1.841], [6.377, 8.433, -1.841], [6.377, 5.196, -1.841], [6.377, 3.239, -1.841], [3.188, 0.002, -1.841], [3.188, 8.433, -1.841], [3.188, 5.196, -1.841], [3.188, 3.239, -1.841], [4.783, 7.792, -0.92], [4.783, 5.836, -0.92], [4.783, 2.599, -0.92], [4.783, 0.642, -0.92], [1.594, 7.792, -0.92], [1.594, 5.836, -0.92], [1.594, 2.599, -0.92], [1.594, 0.642, -0.92], [1.594, 0.002, 0.92], [1.594, 8.433, 0.92], [1.594, 5.196, 0.92], [1.594, 3.239, 0.92], [4.783, 0.002, 0.92], [4.783, 8.433, 0.92], [4.783, 5.196, 0.92], [4.783, 3.239, 0.92], [6.377, 7.792, 1.841], [6.377, 5.836, 1.841], [6.377, 2.599, 1.841], [6.377, 0.642, 1.841], [3.188, 7.792, 1.841], [3.188, 5.836, 1.841], [3.188, 2.599, 1.841], [3.188, 0.642, 1.841], [3.188, 0.002, 3.682], [3.188, 8.433, 3.682], [3.188, 5.196, 3.682], [3.188, 3.239, 3.682], [6.377, 0.002, 3.682], [6.377, 8.433, 3.682], [6.377, 5.196, 3.682], [6.377, 3.239, 3.682], [1.591, 7.799, 4.618], [1.6, 5.839, 4.599], [1.598, 2.592, 4.598], [1.59, 0.637, 4.601], [4.778, 7.792, 4.604], [4.782, 5.839, 4.578], [4.783, 2.594, 4.592], [4.781, 0.644, 4.568], [4.783, 5.203, 6.403], [1.616, 5.196, 6.434], [4.764, 10.371, 6.396], [1.574, 10.394, 6.458], [1.616, 3.237, 6.436], [4.797, 3.248, 6.431], [4.746, 8.42, 6.449], [1.565, 8.432, 6.471], [6.373, 5.863, 7.293], [0.009, 2.556, 7.318], [3.219, 5.843, 7.361], [3.208, 0.626, 7.302], [3.221, 2.568, 7.343], [6.314, 0.618, 7.323], [6.332, 7.824, 7.394], [3.158, 7.806, 7.409], [-0.001, 5.195, 9.067], [3.273, 5.183, 9.183], [0.124, 3.245, 9.149], [3.141, 10.43, 9.181], [3.197, 3.234, 9.211], [3.103, 8.458, 9.268], [6.315, 10.458, 9.233], [6.256, 8.474, 9.265], [1.608, 5.846, 9.908], [1.65, 2.579, 9.883], [1.56, 0.91, 9.676], [4.88, 5.8, 10.164], [4.69, 0.737, 10.143], [1.474, 7.873, 10.217], [4.924, 2.708, 10.319], [4.681, 7.881, 10.346], [1.474, 5.348, 11.551], [5.221, 5.206, 11.889], [4.361, 0.783, 11.946], [1.645, 3.007, 12.15], [0.448, 9.345, 12.274], [3.018, 7.233, 12.435], [1.918, 0.721, 13.185], [5.651, 2.872, 13.08], [0.625, 6.966, 13.171], [4.495, 8.995, 13.197], [3.12, 4.92, 13.272], [3.364, 2.536, 14.052], [5.902, 0.523, 14.033], [2.089, 8.796, 14.135], [4.701, 6.651, 14.145], [0.762, 4.583, 14.18], [4.824, 4.296, 15.096], [1.0, 2.236, 15.064], [6.088, 8.506, 15.126], [2.256, 6.422, 15.13], [3.564, 0.186, 15.062], [1.197, 10.273, 16.126], [3.741, 8.2, 16.13], [2.452, 4.033, 16.126], [5.018, 1.955, 16.112], [6.289, 6.115, 16.137], [2.65, 1.676, 17.103], [5.204, 9.996, 17.106], [3.933, 5.814, 17.105], [0.103, 3.733, 17.11], [1.375, 7.916, 17.108], [4.095, 3.441, 18.094], [0.266, 1.383, 18.096], [5.385, 7.618, 18.077], [1.56, 5.522, 18.088], [2.822, 9.704, 18.09], [0.468, 9.398, 19.103], [3.028, 7.339, 19.042], [1.736, 3.165, 19.09], [4.274, 1.09, 19.126], [5.578, 5.23, 19.077]]}}, {"contact_face": "(101)", "contact_strains_percent": [2.8, -4.9], "area_angstrom2": 66.2, "formula": "Ga64N66Si45W20", "electron_barrier_eV": 0.57, "hole_barrier_eV": 2.58, "interface_energy_J_per_m2": 2.01, "rough_electron_barriers_at_the_semiconductors_upper_and_lower_faces_from_the_field_in_its_middle_eV": [0.3, 0.85], "k_mesh": [4, 4, 1], "largest_force_eV_per_angstrom": 0.08, "relaxation_settled": true, "thickest_mixed_layer_angstrom": 0.8, "contact_atoms": 65, "contact_atoms_over_3.6_angstrom_from_the_semiconductors": 41, "structure_from_the_learned_potential": {"lattice_angstrom": [[-3.188, 5.194, 0.0], [-9.565, -5.194, 0.0], [-3.072, -1.626, 36.176]], "species": ["Si", "Si", "Si", "Si", "Si", "W", "W", "W", "W", "W", "Si", "Si", "Si", "Si", "Si", "Si", "Si", "N", "Ga", "Ga", "N", "Ga", "N", "Ga", "N", "Ga", "N", "Ga", "N", "N", "N", "Ga", "Ga", "N", "Ga", "N", "Ga", "Ga", "N", "Ga", "N", "N", "N", "Ga", "N", "N", "Ga", "Ga", "Ga", "Ga", "N", "Ga", "N", "Ga", "N", "Ga", "N", "Ga", "N", "Ga", "N", "Ga", "N", "Ga", "N", "Ga", "N", "Ga", "N", "Ga", "N", "Ga", "N", "Ga", "N", "Ga", "N", "Ga", "N", "Ga", "N", "Ga", "N", "Ga", "N", "Ga", "N", "Ga", "N", "Ga", "N", "Ga", "N", "Ga", "N", "Ga", "N", "Ga", "N", "Ga", "N", "Ga", "N", "Ga", "N", "Ga", "N", "Ga", "N", "Ga", "N", "Ga", "N", "Ga", "Ga", "Ga", "Ga", "N", "N", "N", "N", "N", "Ga", "N", "Ga", "N", "Ga", "N", "Ga", "Ga", "Ga", "N", "Ga", "N", "N", "Ga", "N", "N", "N", "Ga", "N", "Ga", "Ga", "Ga", "N", "Si", "Si", "N", "Si", "Si", "Si", "N", "Si", "Si", "Si", "W", "W", "W", "W", "W", "Si", "Si", "Si", "Si", "Si", "Si", "Si", "Si", "Si", "Si", "W", "W", "W", "W", "W", "Si", "Si", "Si", "Si", "Si", "Si", "Si", "Si", "Si", "Si", "W", "W", "W", "W", "W", "Si", "Si", "Si", "Si", "Si"], "cartesian_positions_angstrom": [[-8.775, 0.304, -14.543], [-4.911, -1.693, -14.544], [-4.301, 1.38, -14.465], [-3.636, 4.526, -14.356], [-9.378, -2.758, -14.316], [-2.299, 2.623, -13.596], [-6.666, 1.727, -13.572], [-7.14, -1.375, -13.51], [-2.846, -0.435, -13.524], [-11.109, 0.596, -13.211], [-0.9, 0.875, -12.441], [-5.152, 0.169, -12.482], [-8.605, 0.409, -12.255], [-4.643, 2.917, -12.212], [-4.998, -2.221, -11.988], [-10.64, -1.802, -11.697], [-8.337, -2.439, -11.649], [-4.749, 3.188, -10.338], [-1.566, 0.008, -10.237], [-11.177, 0.207, -10.18], [-4.809, -2.021, -10.195], [-4.785, -0.008, -10.126], [-11.125, -1.817, -10.001], [-8.009, -0.026, -9.984], [-7.982, -2.018, -9.954], [-6.346, 2.563, -9.318], [-3.163, 0.622, -9.275], [-3.183, 2.597, -9.288], [-6.374, 0.612, -9.188], [-9.602, -4.541, -9.175], [-9.594, 0.65, -9.103], [-6.347, -2.621, -9.129], [-9.615, -2.6, -9.05], [-6.366, 3.224, -7.463], [-3.174, -0.007, -7.398], [-3.198, 3.211, -7.419], [-3.19, 5.168, -7.352], [-6.372, 0.003, -7.322], [-6.363, -1.947, -7.33], [-9.589, -0.002, -7.283], [-9.574, -1.948, -7.262], [-4.762, 0.635, -6.46], [-1.602, 0.624, -6.452], [-4.784, 2.593, -6.473], [-7.966, 0.647, -6.428], [-11.185, 0.641, -6.414], [-7.942, 2.603, -6.446], [-1.625, 2.58, -6.42], [-7.963, -2.6, -6.399], [-4.777, 0.006, -4.598], [-4.774, -1.952, -4.614], [-1.597, -0.005, -4.597], [-4.786, 3.23, -4.63], [-11.165, -0.005, -4.577], [-11.169, -1.959, -4.599], [-7.969, 0.005, -4.581], [-7.967, -1.948, -4.585], [-6.377, -2.595, -3.682], [-9.565, 0.642, -3.682], [-6.377, 2.599, -3.682], [-6.377, 0.642, -3.682], [-3.188, 2.599, -3.682], [-3.188, 0.642, -3.682], [-9.565, -2.595, -3.682], [-9.565, -4.552, -3.682], [-3.188, 0.002, -1.841], [-6.377, 3.239, -1.841], [-9.565, -5.192, -1.841], [-3.188, 3.239, -1.841], [-9.565, 0.002, -1.841], [-9.565, -1.955, -1.841], [-6.377, 0.002, -1.841], [-6.377, -1.955, -1.841], [-4.783, -2.595, -0.92], [-7.971, 0.642, -0.92], [-4.783, 2.599, -0.92], [-4.783, 0.642, -0.92], [-11.16, -2.595, -0.92], [-1.594, 0.642, -0.92], [-7.971, -2.595, -0.92], [-11.16, 0.642, -0.92], [-1.594, 0.002, 0.92], [-4.783, 3.239, 0.92], [-11.16, 0.002, 0.92], [-11.16, -1.955, 0.92], [-7.971, 0.002, 0.92], [-7.971, -1.955, 0.92], [-4.783, 0.002, 0.92], [-4.783, -1.955, 0.92], [-6.377, 2.599, 1.841], [-6.377, 0.642, 1.841], [-3.188, 2.599, 1.841], [-3.188, 0.642, 1.841], [-9.565, -2.595, 1.841], [-9.565, -4.552, 1.841], [-6.377, -2.595, 1.841], [-9.565, 0.642, 1.841], [-9.565, -5.192, 3.682], [-3.188, 3.239, 3.682], [-9.565, 0.002, 3.682], [-9.565, -1.955, 3.682], [-6.377, 0.002, 3.682], [-6.377, -1.955, 3.682], [-3.188, 0.002, 3.682], [-6.377, 3.239, 3.682], [-4.779, 2.596, 4.578], [-4.787, 0.64, 4.606], [-11.159, -2.594, 4.583], [-1.592, 0.646, 4.602], [-7.97, -2.586, 4.597], [-11.16, 0.651, 4.602], [-4.784, -2.6, 4.587], [-7.972, 0.637, 4.626], [-11.164, 0.003, 6.411], [-1.588, -0.005, 6.415], [-4.787, -0.012, 6.42], [-7.975, 0.004, 6.457], [-4.769, 3.238, 6.426], [-11.16, -1.951, 6.438], [-4.778, -1.968, 6.449], [-7.973, -1.951, 6.471], [-3.191, 0.642, 7.325], [-6.353, 2.576, 7.314], [-9.557, -4.553, 7.36], [-3.185, 2.592, 7.338], [-9.596, 0.655, 7.38], [-9.582, -2.599, 7.347], [-6.366, 0.622, 7.399], [-6.368, -2.579, 7.368], [-3.181, -0.025, 9.112], [-3.179, 5.154, 9.153], [-6.327, 3.218, 9.137], [-9.656, -0.007, 9.171], [-3.156, 3.213, 9.197], [-9.617, -1.958, 9.215], [-6.343, 0.028, 9.244], [-6.354, -1.937, 9.263], [-8.052, 0.68, 10.054], [-1.571, 0.528, 10.052], [-8.007, -2.545, 10.093], [-4.716, 0.684, 10.17], [-7.894, 2.679, 10.152], [-4.75, 2.694, 10.187], [-1.618, 2.562, 10.206], [-11.238, 0.655, 10.246], [-8.209, 0.116, 11.667], [-1.782, -0.06, 11.731], [-8.035, -1.629, 11.808], [-4.127, 0.588, 11.871], [-11.402, 0.295, 12.0], [-3.618, -1.794, 12.289], [-9.742, 0.213, 12.486], [-1.834, 2.463, 12.647], [-6.475, 1.073, 12.919], [-6.863, -1.887, 13.04], [-4.413, 2.565, 13.536], [-0.468, 0.581, 13.716], [-9.396, -1.514, 13.79], [-8.78, 1.495, 13.937], [-5.003, -0.559, 13.954], [-2.86, 0.816, 14.618], [-11.806, -1.244, 14.641], [-7.996, -3.399, 14.731], [-6.678, 2.871, 14.801], [-7.319, -0.275, 14.896], [-5.199, 1.159, 15.759], [-4.592, 4.258, 15.615], [-9.752, 0.041, 15.771], [-5.888, -2.046, 15.837], [-10.36, -3.019, 15.683], [-12.11, 0.352, 16.757], [-8.282, -1.749, 16.772], [-3.771, -0.672, 16.769], [-3.166, 2.452, 16.673], [-7.612, 1.389, 16.789], [-1.717, 0.635, 17.716], [-10.655, -1.456, 17.738], [-6.146, -0.389, 17.767], [-5.511, 2.736, 17.757], [-6.821, -3.538, 17.763], [-4.044, 0.967, 18.746], [-3.432, 4.073, 18.736], [-8.528, -0.085, 18.734], [-4.681, -2.151, 18.737], [-9.191, -3.224, 18.733], [-10.919, 0.185, 19.709], [-7.072, -1.877, 19.702], [-2.587, -0.838, 19.776], [-1.984, 2.266, 19.722], [-6.43, 1.244, 19.695], [-0.555, 0.461, 20.84], [-9.433, -1.562, 20.699], [-4.98, -0.593, 20.722], [-4.368, 2.538, 20.823], [-8.782, 1.544, 20.728]]}, "structure_relaxed_in_r2scan": {"lattice_angstrom": [[-3.188, 5.194, 0.0], [-9.565, -5.194, 0.0], [-3.063, -1.555, 36.169]], "species": ["Si", "Si", "Si", "Si", "Si", "W", "W", "W", "W", "W", "Si", "Si", "Si", "Si", "Si", "Si", "Si", "N", "Ga", "Ga", "N", "Ga", "N", "Ga", "N", "Ga", "N", "Ga", "N", "N", "N", "Ga", "Ga", "N", "Ga", "N", "Ga", "Ga", "N", "Ga", "N", "N", "N", "Ga", "N", "N", "Ga", "Ga", "Ga", "Ga", "N", "Ga", "N", "Ga", "N", "Ga", "N", "Ga", "N", "Ga", "N", "Ga", "N", "Ga", "N", "Ga", "N", "Ga", "N", "Ga", "N", "Ga", "N", "Ga", "N", "Ga", "N", "Ga", "N", "Ga", "N", "Ga", "N", "Ga", "N", "Ga", "N", "Ga", "N", "Ga", "N", "Ga", "N", "Ga", "N", "Ga", "N", "Ga", "N", "Ga", "N", "Ga", "N", "Ga", "N", "Ga", "N", "Ga", "N", "Ga", "N", "Ga", "N", "Ga", "Ga", "Ga", "Ga", "N", "N", "N", "N", "N", "Ga", "N", "Ga", "N", "Ga", "N", "Ga", "Ga", "Ga", "N", "Ga", "N", "N", "Ga", "N", "N", "N", "Ga", "N", "Ga", "Ga", "Ga", "N", "Si", "Si", "N", "Si", "Si", "Si", "N", "Si", "Si", "Si", "W", "W", "W", "W", "W", "Si", "Si", "Si", "Si", "Si", "Si", "Si", "Si", "Si", "Si", "W", "W", "W", "W", "W", "Si", "Si", "Si", "Si", "Si", "Si", "Si", "Si", "Si", "Si", "W", "W", "W", "W", "W", "Si", "Si", "Si", "Si", "Si"], "cartesian_positions_angstrom": [[-8.789, 0.306, -14.517], [-4.91, -1.687, -14.51], [-4.293, 1.427, -14.433], [-3.634, 4.561, -14.33], [-9.379, -2.747, -14.305], [-2.316, 2.666, -13.579], [-6.677, 1.741, -13.535], [-7.16, -1.358, -13.498], [-2.852, -0.408, -13.516], [-11.122, 0.614, -13.206], [-0.932, 0.886, -12.418], [-5.163, 0.147, -12.532], [-8.643, 0.408, -12.232], [-4.628, 2.968, -12.226], [-5.033, -2.235, -11.99], [-10.666, -1.835, -11.668], [-8.348, -2.405, -11.641], [-4.75, 3.218, -10.328], [-1.534, 0.041, -10.224], [-11.172, 0.225, -10.195], [-4.821, -2.008, -10.184], [-4.758, -0.003, -10.149], [-11.124, -1.809, -9.959], [-8.026, 0.009, -10.002], [-7.987, -1.987, -9.928], [-6.342, 2.578, -9.342], [-3.157, 0.642, -9.268], [-3.19, 2.616, -9.292], [-6.358, 0.626, -9.211], [-9.58, -4.516, -9.146], [-9.602, 0.671, -9.08], [-6.356, -2.605, -9.125], [-9.607, -2.577, -9.033], [-6.366, 3.23, -7.459], [-3.172, -0.002, -7.411], [-3.199, 3.221, -7.402], [-3.181, 5.177, -7.353], [-6.368, 0.013, -7.349], [-6.364, -1.935, -7.313], [-9.591, 0.009, -7.287], [-9.572, -1.937, -7.234], [-4.762, 0.641, -6.46], [-1.603, 0.629, -6.446], [-4.787, 2.598, -6.479], [-7.958, 0.654, -6.428], [-11.181, 0.648, -6.395], [-7.94, 2.609, -6.453], [-1.627, 2.584, -6.421], [-7.96, -2.594, -6.395], [-4.778, 0.006, -4.611], [-4.773, -1.951, -4.605], [-1.598, -0.005, -4.606], [-4.786, 3.231, -4.62], [-11.165, -0.006, -4.58], [-11.17, -1.959, -4.586], [-7.967, 0.008, -4.594], [-7.966, -1.944, -4.57], [-6.377, -2.595, -3.682], [-9.565, 0.642, -3.682], [-6.377, 2.599, -3.682], [-6.377, 0.642, -3.682], [-3.188, 2.599, -3.682], [-3.188, 0.642, -3.682], [-9.565, -2.595, -3.682], [-9.565, -4.552, -3.682], [-3.188, 0.002, -1.841], [-6.377, 3.239, -1.841], [-9.565, -5.192, -1.841], [-3.188, 3.239, -1.841], [-9.565, 0.002, -1.841], [-9.565, -1.955, -1.841], [-6.377, 0.002, -1.841], [-6.377, -1.955, -1.841], [-4.783, -2.595, -0.92], [-7.971, 0.642, -0.92], [-4.783, 2.599, -0.92], [-4.783, 0.642, -0.92], [-11.16, -2.595, -0.92], [-1.594, 0.642, -0.92], [-7.971, -2.595, -0.92], [-11.16, 0.642, -0.92], [-1.594, 0.002, 0.92], [-4.783, 3.239, 0.92], [-11.16, 0.002, 0.92], [-11.16, -1.955, 0.92], [-7.971, 0.002, 0.92], [-7.971, -1.955, 0.92], [-4.783, 0.002, 0.92], [-4.783, -1.955, 0.92], [-6.377, 2.599, 1.841], [-6.377, 0.642, 1.841], [-3.188, 2.599, 1.841], [-3.188, 0.642, 1.841], [-9.565, -2.595, 1.841], [-9.565, -4.552, 1.841], [-6.377, -2.595, 1.841], [-9.565, 0.642, 1.841], [-9.565, -5.192, 3.682], [-3.188, 3.239, 3.682], [-9.565, 0.002, 3.682], [-9.565, -1.955, 3.682], [-6.377, 0.002, 3.682], [-6.377, -1.955, 3.682], [-3.188, 0.002, 3.682], [-6.377, 3.239, 3.682], [-4.779, 2.59, 4.585], [-4.785, 0.634, 4.594], [-11.16, -2.601, 4.592], [-1.59, 0.639, 4.595], [-7.971, -2.593, 4.604], [-11.16, 0.644, 4.595], [-4.783, -2.605, 4.598], [-7.972, 0.632, 4.616], [-11.166, -0.016, 6.415], [-1.581, -0.023, 6.419], [-4.78, -0.03, 6.418], [-7.973, -0.015, 6.456], [-4.763, 3.22, 6.418], [-11.156, -1.971, 6.434], [-4.771, -1.986, 6.448], [-7.969, -1.969, 6.462], [-3.183, 0.62, 7.309], [-6.341, 2.556, 7.337], [-9.555, -4.576, 7.36], [-3.185, 2.57, 7.352], [-9.594, 0.628, 7.36], [-9.578, -2.621, 7.358], [-6.36, 0.601, 7.366], [-6.364, -2.605, 7.378], [-3.171, -0.063, 9.104], [-3.174, 5.122, 9.177], [-6.294, 3.19, 9.144], [-9.653, -0.033, 9.169], [-3.151, 3.184, 9.188], [-9.603, -1.988, 9.208], [-6.337, -0.007, 9.213], [-6.356, -1.969, 9.238], [-8.027, 0.666, 9.988], [-1.579, 0.5, 10.057], [-7.994, -2.584, 10.111], [-4.715, 0.619, 10.109], [-7.876, 2.689, 10.167], [-4.723, 2.664, 10.263], [-1.614, 2.528, 10.197], [-11.225, 0.617, 10.233], [-8.15, 0.131, 11.616], [-1.815, -0.098, 11.765], [-8.037, -1.608, 11.78], [-4.162, 0.585, 11.837], [-11.351, 0.255, 12.035], [-3.773, -1.775, 12.346], [-9.662, 0.39, 12.419], [-1.866, 2.57, 12.614], [-6.532, 1.121, 12.916], [-6.946, -1.795, 13.107], [-4.548, 2.695, 13.21], [-0.492, 0.634, 13.722], [-9.433, -1.408, 13.799], [-8.796, 1.613, 13.926], [-5.034, -0.432, 13.978], [-2.926, 0.933, 14.612], [-11.811, -1.134, 14.686], [-8.049, -3.304, 14.711], [-6.689, 2.996, 14.808], [-7.356, -0.158, 14.9], [-5.24, 1.22, 15.815], [-4.612, 4.35, 15.616], [-9.79, 0.148, 15.76], [-5.93, -1.941, 15.846], [-10.402, -2.949, 15.689], [-12.121, 0.446, 16.762], [-8.314, -1.642, 16.769], [-3.789, -0.584, 16.767], [-3.192, 2.54, 16.678], [-7.63, 1.503, 16.778], [-1.739, 0.723, 17.718], [-10.67, -1.355, 17.746], [-6.166, -0.282, 17.776], [-5.524, 2.839, 17.776], [-6.839, -3.426, 17.768], [-4.059, 1.058, 18.77], [-3.454, 4.162, 18.739], [-8.543, 0.011, 18.742], [-4.696, -2.051, 18.754], [-9.197, -3.129, 18.748], [-10.923, 0.283, 19.729], [-7.075, -1.78, 19.716], [-2.602, -0.741, 19.784], [-1.987, 2.361, 19.726], [-6.447, 1.339, 19.69], [-0.54, 0.561, 20.86], [-9.442, -1.473, 20.706], [-4.98, -0.482, 20.732], [-4.371, 2.636, 20.832], [-8.787, 1.63, 20.747]]}}], "notes_on_the_results": {"known_limit": "This design's search didn't favour stoichiometric faces.", "notes": ["in cell 1 one or more of the contact's atoms have at least four N neighbours, as in their nitride, which the mixed layer's thickness can miss; the barrier is that of this reacted interface", "the chemical potentials given are in the middle of the range that the two crystals allow; the search could add or remove atoms at those, as if from a reservoir, and the interface energy includes what that gained; had the two crystals been their only source, with pure elements left over, the same cells would give about 2.3 J/m², or less if those elements reacted in turn", "in 1 of its 2 cells the two crystals have mixed, so the interface isn't abrupt: the barrier there is that of the mixed layer found, and not of the contact's own crystal and face, and the interface energy includes the heat of that reaction, as far as this thin cell and short search let it go"]}, "run_times": ["structure search with the learned potential PET-MAD, 2 runs (190 to 195 atoms): 903 to 1,038 s each on 16 vCPUs (AMD EPYC, Intel Xeon).", "r²SCAN relaxation in our DFT code, 2 runs (190 to 195 atoms): 262 to 360 s each on 16 vCPUs (AMD EPYC).", "r²SCAN single point in our DFT code (190 atoms): 782 s on 16 vCPUs (AMD EPYC).", "r²SCAN single point in our DFT code (195 atoms): 238 s on 16 vCPUs (AMD EPYC)."]}